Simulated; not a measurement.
{"formula": "Ag3NiF6", "space_group": "P2_1/c", "property": "relaxed structure and formation energy", "method": {"name": "r²SCAN+U (U = 2.4 eV on Ni)", "program": "dft", "known_error": "On oxides and halides with a U in our tests, it missed measured formation enthalpies by 0.03 eV per atom and volumes by 1% on average. Its competing phases and elements may have used any of our builds. Put on one zero, their energies agreed within 0.13 meV per atom in nine of ten, but about one magnetic run in fifty ended in another state."}, "notes": ["A learned potential took the relaxation's first steps, and DFT finished it. No distortion of lower symmetry was looked for, except any that an order of spins or orbitals brings, so the crystal may be unstable against one.", "The hull is built from a list of measured and predicted phases of these elements, in the same method. Most of those were relaxed by a learned potential and then loosely by DFT, which in a few left the potential's cell as it was.", "The energies of the metals with a U, and of O₂, F₂ and Cl₂, each have a shift that is fitted to measured formation enthalpies.", "In our tests on fluorides of Cr and Co, the method favoured the metal's higher valence by about 0.2 eV per metal atom, which bears on the energy above the hull.", "A label such as Ag1 counts that element's sites, in the structure's order.", "The formation energy is relative to fcc Ag, Ni's fitted energy and F₂'s fitted energy.", "Our list of phases has no other structure of this formula, so none was compared.", "r²SCAN+U can choose the wrong magnetic order, or give one to a crystal that really has none."], "caution": "Some of these results are doubtful; see the notes after them.", "structure": {"cell": {"a": 5.459, "b": 5.648, "c": 10.023, "beta": 120.05}, "sites": [["Ag", "2a", 0, 0, 0], ["Ag", "4e", 0.2683, 0.0537, 0.7561], ["Ni", "2d", 0.5, 0, 0.5], ["F", "4e", 0.1876, 0.0335, 0.287], ["F", "4e", 0.2623, 0.6966, 0.0581], ["F", "4e", 0.3697, 0.2089, 0.0604]], "relaxed_in": "r²SCAN+U (U = 2.4 eV on Ni)", "before_relaxation": {"source": "a calculated one from the Alexandria database", "space_group": "P2_1/c", "cell": {"a": 5.541, "b": 5.838, "c": 10.36, "beta": 121.66}, "sites": [["Ag", "2a", 0, 0, 0], ["Ag", "4e", 0.264, 0.0773, 0.7401], ["Ni", "2d", 0.5, 0, 0.5], ["F", "4e", 0.1525, 0.0685, 0.2935], ["F", "4e", 0.2774, 0.6892, 0.0684], ["F", "4e", 0.4069, 0.2172, 0.0802]]}}, "values": {"formation_energy_eV_per_atom": -1.561, "energy_above_hull_meV_per_atom": 12, "band_gap_eV": 0.29, "gap_is_direct": false, "least_direct_gap_eV": 0.37, "density_g_per_cm3": 6.16, "volume_Å3_per_atom": 13.38, "magnetic_order": "ferrimagnetic", "kind_of_order_is_decided_in_this_method": true, "net_moment_μB_per_formula_unit": 1.0, "dimensions_of_bonding": 3, "is_polar": false, "nearest_neighbours_Å": {"Ni–F": 1.96, "Ag–F": 2.12}, "neighbours": {"Ag1": "6 F (2 at 2.12, 2 at 2.15 and 2 at 2.53 Å) [AgF₆ octahedron, uneven bonds, angles 81 to 99°]", "Ag2": "6 F at 2.36 to 2.69 Å [1 more F at 2.95 Å]", "Ni": "6 F (2 at 1.96 and 4 at 2.00 Å) [NiF₆ octahedron]", "F1": "1 Ni at 1.96 Å and 3 Ag (1 at 2.36, 1 at 2.42 and 1 at 2.53 Å)", "F2": "1 Ni at 2.00 Å and 3 Ag (1 at 2.12, 1 at 2.42 and 1 at 2.69 Å)", "F3": "1 Ni at 2.00 Å and 3 Ag (1 at 2.15, 1 at 2.42 and 1 at 2.65 Å)"}, "shortest_distances_of_other_pairs_Å": {"Ag–Ni": 3.29, "Ag–Ag": 3.36}, "lowest_mixture_of_other_formulas": [{"formula": "AgNiF3", "space_group": "I4/mcm", "share_of_atoms": 0.5, "formation_energy_eV_per_atom": -1.866, "structure_is_from": "our own calculations"}, {"formula": "Ag3F4", "space_group": "I-42d", "share_of_atoms": 0.35, "formation_energy_eV_per_atom": -1.253, "structure_is_by_analogy": true}, {"formula": "AgF2", "space_group": "Pbca", "share_of_atoms": 0.15, "formation_energy_eV_per_atom": -1.342, "structure_is_from": "the Materials Project"}], "energy_above_that_mixture_meV_per_atom": 12}, "notes_on_the_results": {"notes": ["Through its 6 F, Ag1 shares edges with 4 Ag, and corners with 4 Ag (Ag–F–Ag 89 to 115°) and 6 Ni. Through its 6 F, Ag2 shares edges with 4 Ag and 2 Ni, and corners with 4 Ag (Ag–F–Ag 89 to 115°) and 2 Ni. Through its 6 F, Ni shares edges with 4 Ag, and corners with 10 Ag.", "The relaxed crystal is itself among the listed phases, one from Alexandria.", "Occupations of the d shells' natural orbitals, out of 1 for each spin, with U = 2.4 eV on Ni: Ni, majority 1.00 × 3, 0.98, 0.97 and minority 1.00 × 3, 0.12, 0.10.", "The electrons with a U may settle in several states, and this is the lowest that a search found in this cell.", "The band gap is indirect, from the zone-boundary point k = (0.5, 0, 0) to the zone-boundary point k = (0, 0.5, 0.5). Both edges of the gap belong to the majority spin. The least direct gap within one spin lies at the zone-boundary point k = (0, 0.5, 0.5). Here k is in the reciprocal axes of the conventional cell.", "The crystal has moments on Ag, which has no U, and in our tests on such compounds so narrow a gap in r²SCAN+U was typically a seventh of HSE06's."]}, "run_times": {"relaxation_and_ground_state": ["The learned potential PET-OMat, first guess at the structure, which DFT may not use (20 atoms): 8 s on 4 vCPUs (AMD EPYC).", "r²SCAN+U single point, 7 runs (20 atoms): from 14 s (24 k-points, spin-polarised, light settings) to 2.5 min (336 k-points, spin-polarised) on 4 vCPUs, summing to 5.5 min.", "r²SCAN+U single point, 58 runs (spin-polarised): from 13 s (20 atoms, 96 k-points, light settings) to 2.2 min (20 atoms, 150 k-points) on 16 vCPUs, summing to 29 min.", "r²SCAN+U search for the lowest filling of the orbitals, 2 runs (20 atoms, spin-polarised, light settings): 14 s (12 k-points) and 72 s (8 k-points) on 4 vCPUs (AMD EPYC 9R45).", "r²SCAN+U relaxation (20 atoms, 150 k-points, spin-polarised, 9 steps): 7 s on one H100 GPU.", "r²SCAN+U relaxation, 4 runs (20 atoms, spin-polarised): from 50 s (150 k-points, 10 steps) to 3.9 min (150 k-points, 11 steps) on 16 vCPUs (AMD EPYC), summing to 10 min.", "r²SCAN+U single point with band energies, 2 runs (20 atoms, 150 k-points, spin-polarised): 41 s (bands at 42 k-points) and 80 s (bands at 162 k-points) on 4 vCPUs.", "Together these used 11 vCPU-hours and 7 s of an H100."]}}